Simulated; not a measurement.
{"property": "XPS core-level shifts at a defect", "host": "Hf₀.₅Zr₀.₅O₂ in hafnia's polar orthorhombic form, with Hf and Zr in alternate (001) planes", "formula": "HfZrO4", "space_group": "Pc", "defect": "C on a site of O next to Y on a site of Zr", "symbol": "C_O–Y_Zr(-1)", "charge": -1, "series": ["Core-level shifts of C in Hf₀.₅Zr₀.₅O₂ in hafnia's polar orthorhombic form, with Hf and Zr in alternate (001) planes", "Core-level shifts of Y in Hf₀.₅Zr₀.₅O₂ in hafnia's polar orthorhombic form, with Hf and Zr in alternate (001) planes", "Core-level shifts of the host's atoms around a guest on a site of O next to Y on a site of Zr in Hf₀.₅Zr₀.₅O₂ in hafnia's polar orthorhombic form, with Hf and Zr in alternate (001) planes"], "method": "Every value is calculated by DFT, and not measured, in the plane-wave PAW program VASP 6.6.1. The cell has 144 sites, on a lattice from r²SCAN in our DFT code, with one mean-value k-point, a cutoff of 410 eV and the PAW files C, Hf_sv_GW, O, Y_sv and Zr_sv. The start is the lowest state of this charge in an earlier search of many sites, shapes and spins, in r²SCAN and HSE06. Its relaxation is in the meta-GGA r²SCAN, as a closed shell. That state's bonds, charges and core levels are used to choose at most three atoms, within 5.5 Å of the defect. On that structure, r²SCAN, the screened hybrid HSE06 and the GGA PBEsol give each one's binding energy as the difference of two total energies (ΔSCF), without and with a whole core hole. Its electron leaves the cell, the valence electrons relax, and the atoms and the other core electrons are held. The hole has no spin, and there is no spin–orbit coupling. Such an energy holds a constant of the PAW file, so only its shift is given, from a reference in the same supercell. Our own code aligns each cell with the perfect one by its far atoms' core levels, and takes out the potential of a charged defect's images, as Kumagai and Oba's point charges (Phys. Rev. B 89, 195205) in the crystal's calculated static permittivity. Bader charges are from critic2, with the smooth valence density summed in the whole density's basins, so they can differ from all-electron ones. The warm-ups start from neutral atoms' density, which in a charged cell draws a harmless warning from VASP's mixer (BRMIX).", "definitions": "A positive shift is to a higher binding energy. It's that between two peaks of one sample, with one Fermi level, in the limit of few defects. A defect that moves the Fermi level also moves all the peaks together, which isn't counted. A charged defect's own potential is counted, with no screening by free carriers or by a nearby defect of the other sign. The initial-state part is from the Kohn–Sham core level in the ground state, and the screening part is the rest, which is negative where the electrons screen the hole better than at the reference. The final state is the one that an SCF with a closed shell reached, and there are no satellites, widths or intensities. Few atoms lie beside a dilute defect, so a shift doesn't show that its peak could be seen. A small v is a vacancy.", "lab_check": "This method missed its lab check, whose mark was a mean miss of 25%. On 36 shifts of a host's atom with one or two known bonds changed, r²SCAN's mean miss was 0.63 eV, or 56% of the measured shifts' mean size (59% in HSE06 and 52% in PBEsol). Of the 34 that were measured at 0.3 eV or more, it gave 33 the right sign and 1 almost no shift, but it gave the smaller shift of Si–H in silicon the wrong sign. All are lines of O, C, Si, Ge or As, so no metal's line was checked, and none was measured at a lone defect in a bulk crystal. They are of the same bond at a surface, at an interface or in a film, where its strain, screening and charge differ. Our shift was too large in 13 of the 14 where our defect was charged (mostly O–H), and too small in 15 of the 22 where it was neutral. On 6 shifts between two forms of a guest, mostly in heavily doped or implanted samples, r²SCAN's mean miss was 2.55 eV (89%), with every sign right. Most of that miss is from two shifts in SiO₂ between forms of opposite charge, which it made about 2.5 times too large.", "known_error": "In our tests in r²SCAN, a cell about twice as large moved 35 shifts at 16 charged defects by a mean 0.02 eV (1.5% of their mean size) and at most 0.08, and 12 shifts at 6 neutral ones by a mean 0.04 eV (6%) and at most 0.15, at a deep defect in silicon. A cutoff of 600 eV with harder PAW files for the light elements moved 20 shifts by a mean 0.01 eV (0.7%). Like atoms' core levels in the perfect cells differ by up to 0.04 eV, and mostly by under 0.01, so a shift of under 0.1 eV means little. Searching 61 defects again, with three times the random moves, found a lower state at 7 of their 183 stable charges (4%).", "lines": [{"line": "C 1s", "atom": "C1", "which": "the defect's own C", "neighbours_in_r²SCAN": "1 O at 1.59 Å, 2 Hf at 2.11 to 2.32 Å, 1 Zr at 2.12 Å and 1 Y at 2.45 Å", "Bader_charge_in_r²SCAN_e": -1.03, "against": "the line of C_O(-2) in the same crystal", "shift_eV": {"r²SCAN": 2.55, "HSE06": 2.62, "PBEsol": 2.43}, "agreement_between_methods": "The three methods agree on the sign. They span 0.19 eV, or 7% of their mean size.", "parts_in_r²SCAN_eV": {"initial_state": 2.23, "screening": 0.32}, "alignment_and_images_included_in_r²SCAN_eV": 0.07, "reference_sites_in_r²SCAN": [{"neighbours": "2 Hf at 2.09 to 2.15 Å, 2 Zr at 2.10 to 2.13 Å and 3 O at 2.63 to 2.64 Å", "Bader_charge_e": -1.77}]}, {"line": "Y 3d", "atom": "Y2", "which": "the defect's own Y", "neighbours_in_r²SCAN": "7 O at 2.21 to 2.92 Å and 1 C at 2.45 Å", "Bader_charge_in_r²SCAN_e": 2.21, "against": "the line of Y_Hf(-1) in the same crystal", "shift_eV": {"r²SCAN": 0.14, "HSE06": 0.16, "PBEsol": 0.1}, "agreement_between_methods": "The three methods don't settle the sign, as at least one is within 0.1 eV of zero. They span 0.06 eV, or 45% of their mean size.", "parts_in_r²SCAN_eV": {"initial_state": 0.38, "screening": -0.24}, "alignment_and_images_included_in_r²SCAN_eV": -0.01, "reference_sites_in_r²SCAN": [{"neighbours": "7 O at 2.16 to 2.35 Å", "Bader_charge_e": 2.24}]}, {"line": "O 1s", "atom": "O6", "which": "the O whose bonds the defect changes most, or one of several such, which is on or near a site of its own, 2.2 Å from the nearest part of the defect", "neighbours_in_r²SCAN": "1 Hf at 2.05 Å, 1 Zr at 2.08 Å and 1 Y at 2.21 Å", "Bader_charge_in_r²SCAN_e": -1.33, "against": "the line of O on the same kind of site in the perfect crystal", "shift_eV": {"r²SCAN": -0.52, "HSE06": -0.55, "PBEsol": -0.5}, "shift_from_the_mean_line_of_all_its_sites_eV": {"r²SCAN": -0.74, "HSE06": -0.79, "PBEsol": -0.72}, "agreement_between_methods": "The three methods agree on the sign. They span 0.05 eV, or 10% of their mean size.", "parts_in_r²SCAN_eV": {"initial_state": -0.57, "screening": 0.05}, "alignment_and_images_included_in_r²SCAN_eV": -0.19, "reference_sites_in_r²SCAN": [{"share": 0.25, "neighbours": "2 Hf at 2.12 to 2.24 Å and 2 Zr at 2.15 to 2.26 Å", "Bader_charge_e": -1.34, "shift_from_the_mean_eV": 0.21}, {"share": 0.25, "neighbours": "2 Hf at 2.13 to 2.25 Å and 2 Zr at 2.13 to 2.26 Å", "Bader_charge_e": -1.34, "shift_from_the_mean_eV": 0.23}, {"share": 0.25, "neighbours": "2 Hf at 2.04 to 2.13 Å and 1 Zr at 2.17 Å", "Bader_charge_e": -1.32, "shift_from_the_mean_eV": -0.22}, {"is_this_atom's": true, "share": 0.25, "neighbours": "2 Zr at 2.04 to 2.16 Å and 1 Hf at 2.13 Å", "Bader_charge_e": -1.32, "shift_from_the_mean_eV": -0.22}]}], "structure_in_r²SCAN": {"shape": "One C lies 0.63 Å from a 4-fold site of O, with 1 O at 1.59 Å, 2 Hf at 2.11 to 2.32 Å, 1 Zr at 2.12 Å and 1 Y at 2.45 Å. One Y lies on a 7-fold site of Zr, with 7 O at 2.21 to 2.92 Å and 1 C at 2.45 Å. Those two atoms are 2.45 Å apart. The site of O that holds C is of kind 2 of 4, which has 2 Hf at 2.13 to 2.25 Å and 2 Zr at 2.13 to 2.26 Å in the perfect crystal.", "largest_force_eV_per_Å": 0.03, "triplet_above_the_closed_shell_at_this_structure_and_k_point_eV": 2.43, "nearest_and_most_shifted_atoms": {"columns": "atom, x, y and z (Å from the defect's middle), Bader charge (e), and initial-state shift (eV; C 1s, Hf 4f, O 1s, Y 3d and Zr 3d) from its own site in the perfect crystal, or for one of the defect's own atoms from its reference", "rows": ["C1 0.726 0.748 0.642 -1.03 +2.23", "Y2 -0.726 -0.747 -0.641 +2.21 +0.38", "O3 1.238 2.180 1.117 -1.19 +1.36", "Hf4 -0.747 1.595 1.898 +2.49 -0.86", "Zr5 1.899 1.521 -0.945 +2.50 -0.96", "O6 0.067 -2.587 -1.576 -1.33 -0.57", "O7 -1.457 -1.830 1.227 -1.33 -0.39", "Hf8 2.152 -0.716 1.732 +2.56 -0.44", "O9 -1.927 0.634 -2.065 -1.36 -0.45", "O10 -2.207 0.567 0.606 -1.34 -0.32", "O11 0.810 0.203 -2.138 -1.34 -0.25", "O12 -2.619 -1.835 -1.536 -1.32 -0.36", "O13 0.706 0.110 3.130 -1.33 -0.38", "O14 3.326 0.572 0.426 -1.34 -0.27", "O15 1.149 -2.334 0.948 -1.35 +0.00", "O16 0.070 2.603 -1.614 -1.31 -0.26", "Hf17 2.145 4.167 1.753 +2.66 +0.45"]}, "references": {"C_O(-2)": "One C lies on a 4-fold site of O, with 2 Hf at 2.09 to 2.15 Å, 2 Zr at 2.10 to 2.13 Å and 3 O at 2.63 to 2.64 Å. The site of O that holds C is of kind 1 of 4, which has 2 Hf at 2.12 to 2.24 Å and 2 Zr at 2.15 to 2.26 Å in the perfect crystal.", "Y_Hf(-1)": "One Y lies on a 7-fold site of Hf, with 7 O at 2.16 to 2.35 Å."}, "primitive_cell_Å": ["0.0000 5.0511 0.0000", "-0.0077 0.0000 5.0781", "5.2654 0.0000 -0.0080"], "supercell_matrix": [[-2, 1, -1], [1, -2, -1], [-1, -2, 1]], "nearest_image_Å": 12.5}, "run_times": ["r²SCAN relaxation in VASP, with core levels and a triplet's single point, 3 runs (144 atoms): 928 to 1,821 s each on 16 vCPUs (AMD EPYC).", "r²SCAN relaxation of the perfect cell in VASP, with core levels (144 atoms): 748 s on 16 vCPUs (AMD EPYC).", "r²SCAN single point in VASP, and its Bader charges in critic2, 4 runs (144 atoms): 177 to 341 s each on 16 vCPUs (AMD EPYC, Intel Xeon).", "r²SCAN single points without a core hole and with each, in VASP, from a semilocal warm-up, 4 runs (144 atoms): 526 to 1,231 s each on 16 vCPUs (AMD EPYC).", "HSE06 single point without a core hole, in VASP, from a semilocal warm-up, 4 runs (144 atoms): 1,276 to 1,587 s each on 16 vCPUs (AMD EPYC).", "HSE06 single point with a core hole, in VASP, from a semilocal warm-up, 9 runs (144 atoms): 953 to 2,178 s each on 16 vCPUs (AMD EPYC, Intel Xeon).", "PBEsol single points without a core hole and with each, in VASP, from a semilocal warm-up, 4 runs (144 atoms): 320 to 459 s each on 16 vCPUs (AMD EPYC, Intel Xeon).", "PBEsol single point without a core hole, in VASP, from a semilocal warm-up (144 atoms): 122 s on 16 vCPUs (AMD EPYC)."]}